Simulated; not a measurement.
{"formula": "PbTe3", "space_group": "P4/mmm", "property": "surface energy and work function", "of": {"face": "(0 0 1)", "terminations": ["PbTe, with 2 Te at 3.22 Å beneath it as cut", "2 Te, with PbTe at 3.22 Å beneath it as cut"]}, "method": {"name": "r²SCAN+rVV10 on a slab", "program": "dft", "known_error": "In our r²SCAN tests, work functions were 0.2 eV too low on average and up to 0.7 (37 faces of 16 crystals), and five elements' mean surface energies within 21% of measurement; compounds' are untested."}, "notes": ["The surface stress is rough: in our test on one face of a metal, it went from 0.8 to 1.9 N/m with the mesh and the thickness.", "The cut breaks 4.9 Pb–Te (3.22 Å) and 4.9 Te–Te (3.22 Å) bonds per nm², for the two new faces together.", "The slab's two sides differ, so its energy and stress are their means, and any pair of numbers is in the order of the terminations.", "The slab is bare and stoichiometric. A learned potential (PET-OMat) chose its cut and starting positions, from which r²SCAN+rVV10 relaxed it, with its middle held. A reconstruction may have been missed, and no other thickness was tried.", "The values leave out spin–orbit coupling."], "caution": "Some of these results are doubtful; see the notes after them.", "structure": {"cell": {"a": 4.534, "c": 6.442}, "sites": [["Pb", "1a", 0, 0, 0], ["Te", "1b", 0, 0, 0.5], ["Te", "1c", 0.5, 0.5, 0], ["Te", "1d", 0.5, 0.5, 0.5]], "relaxed_in": "r²SCAN+rVV10", "starting_structure": "a calculated one from the Alexandria database", "slab": {"atoms": 8, "thickness_A": 12.9, "surface_cell": {"a": 4.53, "b": 4.53, "gamma": 90.0}}}, "values": {"mean_surface_energy_J_per_m2": 0.36, "work_function_eV": [4.67, 5.26], "mean_tensile_surface_stress_averaged_over_directions_N_per_m": 1.1, "outer_atoms_move_out_from_slab_middle_A": [{"Pb": -0.06, "Te": 0.04}, {"Te": -0.01}]}, "ground_state": {"method": "r²SCAN+rVV10", "program": "dft", "energy_above_hull_meV_per_atom": 63, "magnetic_order": "none"}, "notes_on_the_results": {"notes": ["The atoms of so soft a crystal can stay where the learned potential left them, with forces under the limit, so the outer atoms' moves are unsure.", "Another cut of this face gives 0.4 J/m²."]}, "run_times": {"this_property": ["The learned potential PET-OMat, first guess at the structure, which DFT may not use (4 atoms): 7 s on 4 vCPUs (Intel Xeon).", "The learned potential PET-OMat, screening and relaxations of candidate slabs, 3 runs (at most 112 atoms): from 23 s (1 face) to 2.2 min (13 faces) on 16 vCPUs (Intel Xeon), summing to 3.0 min.", "r²SCAN+rVV10 relaxation in a fixed cell, 4 runs (cell with vacuum): from 9 s (8 atoms, 64 k-points, 5 steps) to 1.9 min (48 atoms, 18 k-points, 6 steps) on 16 vCPUs (AMD EPYC), summing to 4.2 min.", "r²SCAN+rVV10 single point (24 atoms, 81 k-points, cell with vacuum): 5 s on one H100 GPU.", "r²SCAN+rVV10 single point, 6 runs: from 15 s (4 atoms, 1,584 k-points) to 2.4 min (20 atoms, 81 k-points, cell with vacuum) on 4 vCPUs (Intel Xeon), summing to 8.0 min.", "r²SCAN+rVV10 single point (48 atoms, 36 k-points, cell with vacuum): 1.8 min on 16 vCPUs (AMD EPYC).", "r²SCAN+rVV10 relaxation in a fixed cell (16 atoms, 32 k-points, cell with vacuum, 7 steps): 54 s on 16 vCPUs (Intel Xeon).", "r²SCAN+rVV10 single point, 2 runs: 18 s (8 atoms, 792 k-points) and 41 s (16 atoms, 72 k-points, cell with vacuum) on 16 vCPUs (Intel Xeon).", "Together these used 3.4 vCPU-hours and 5 s of an H100.", "These runs were for 5 cuts of its faces together."]}}